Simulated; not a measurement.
{"formula": "LiNi2Ge", "space_group": "Fm-3m", "property": "optical response and colour of a metal", "method": {"name": "r²SCAN", "program": "dft", "known_error": "In our tests on 21 metals, its reflectance near 633 nm missed the measured one by 4 percentage points in the median, but by 19 to 28 in copper, TiN and AuAl₂, and in an earlier test by 38 in VN."}, "notes": ["The spectrum is that of independent particles, without local fields or spin–orbit coupling. The free electrons' damping isn't calculated, but taken as 0.1 eV. The transitions between bands are smeared by 0.1 eV, and their lifetimes, which would smooth peaks and dips, are left out.", "A reflectance is a flat surface's at normal incidence, and the colour is that of its mirror reflection in daylight. They and ε are means over polarisations. The film is free-standing and has that mean ε, and the sunlight is AM1.5G. The sphere is far smaller than the wavelength, and a value for a range is a mean over photon energy.", "The lowest plasmon is taken as the first energy at which ε₁ rises through zero with an ε₂ under 2, or under 5 if that zero is sharp. The strongest peak of energy loss can lie far higher. Over 8 eV ε₁ often grazes zero, so the plasmon can be many eV wide, and another zero could have counted. Its energy hasn't been tested against measurement."], "values": {"unscreened_plasma_energy_of_free_electrons_eV": 6.51, "lowest_plasmon_eV": 17.35, "interband_onset_eV": null, "reflectance_percent": {"450 nm": 40, "550 nm": 49, "633 nm": 52, "650 nm": 53}, "permittivity_at_633_nm": {"ε1": -3.6, "ε2": 12}, "interband_ε2": {"0.5 eV": 21, "0.75 eV": 9.1, "1 eV": 9.1, "1.25 eV": 9.9, "1.5 eV": 11, "2 eV": 11, "3 eV": 8.6, "5 eV": 8.1}, "plasmonic_quality_−ε1/ε2_at_633_nm": 0.3, "colour_CIELAB": {"L*": 76, "a*": -1, "b*": 9, "C*": 9}, "sunlight_absorbed_by_an_opaque_piece_percent": 38, "daylight_through_a_10_nm_film_percent": 37, "absorption_of_a_small_sphere_in_water_um2_per_um3": {"400 to 700 nm": 25, "700 to 1350 nm": 7.8}, "mean_interband_ε2_from_800_to_2500_nm": 11}, "structure": {"cell": {"a": 5.617}, "sites": [["Li", "4a", 0, 0, 0], ["Ni", "8c", 0.25, 0.25, 0.25], ["Ge", "4b", 0.5, 0.5, 0.5]], "relaxed_in": "r²SCAN", "starting_structure": "a calculated one from the Materials Project"}, "ground_state": {"method": "r²SCAN", "program": "dft", "energy_above_hull_meV_per_atom": 6, "magnetic_order": "none"}, "notes_on_the_results": {"notes": ["The mean ε₁ first rises through zero at 2.79 eV, but with an ε₂ of 8.2 that is too damped to count as a plasmon. The lowest zero that is sharp, or has little loss, is the plasmon at 17.35 eV.", "Up to 8 eV, the mean ε₂ of the transitions between bands has local peaks of 12 at 1.8 eV, 10 at 4.1 eV, 9.4 at 4.9 eV and 9.7 at 7.6 eV. It is already over 1 at 0.3 eV, the lowest energy that is looked at, so no onset is given. A clear window, in which it stays under 1 just above the plasmon, is looked for only where the plasmon lies under 5 eV.", "Between 0.5 and 5 eV, a small sphere of it in water absorbs with its most prominent peak at 4.39 eV, where its cross-section for each volume is 55 μm² per μm³ and ε is −0.17 + 6.9i. The sphere's plasmon needs ε₁ near −3.5 and a small ε₂."]}, "run_times": {"this_property": ["r²SCAN single point with independent-particle optics (4 atoms, 11×11×11 k-mesh, 26 empty bands): 93 s on 4 vCPUs (AMD EPYC)."]}}